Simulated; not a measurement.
{"formula": "EuTiO3", "space_group": "Pm-3m", "property": "the elastic constants, and the bulk, shear and Young's moduli", "method": {"name": "small strains, starting from the crystal as relaxed in r²SCAN", "program": "VASP 6.6.1", "run_in": "r²SCAN", "as_run": ["VASP strained the relaxed crystal, in r²SCAN."], "in_general": "The cell is strained slightly along each independent direction, its atoms are relaxed, and the elastic constants are read from the stresses, in the ground state's own method and magnetic order. The moduli are Hill's means for a dense polycrystal at 0 K. They say how a perfect crystal gives at first, and nothing of when it yields or breaks. Our DFT code, VASP or ABINIT gives the forces and stresses, and our own scripts fit the constants to them. Outside our DFT code they also relax the atoms, and they correct VASP's stress for its cutoff.", "caveats": ["The ground state's runs didn't search the filling of the open d or f shell, so a state of lower energy, perhaps with a gap, may have been missed."]}, "notes": ["VASP strained the relaxed crystal, in r²SCAN."], "values": {"bulk_modulus_in_GPa": 195, "shear_modulus_in_GPa": 114, "Young's_modulus_in_GPa": 285}, "structure": {"cell": {"a": 3.898}, "sites": [["Eu", "1a", 0, 0, 0], ["Ti", "1b", 0.5, 0.5, 0.5], ["O", "3c", 0, 0.5, 0.5]], "relaxed_in": "r²SCAN", "starting_structure": "a measured one from the Crystallography Open Database"}, "notes_on_the_results": {"notes": ["Elastic constants in GPa (atoms relaxed under strains of about 2%): C₁₁ = 363, C₁₂ = 111, C₄₄ = 106.", "A polycrystal, by Hill's mean: bulk modulus 195 GPa, shear modulus 114 GPa, Young's modulus 285 GPa, Poisson's ratio 0.26."]}, "run_times": {"this_calculation": ["The learned potential PET-OMat, finite-difference Hessian to precondition DFT's relaxation, 3 runs (10 atoms): 1 s each on 4 vCPUs (Intel Xeon), summing to 3 s.", "VASP, r²SCAN relaxation in a fixed cell for the elastic constants, 2 runs (10 atoms, 11×11×11 k-mesh, spin-polarised, 1 step): 15 to 22 min each on 32 vCPUs (AMD EPYC).", "VASP, r²SCAN relaxation in a fixed cell for the elastic constants (10 atoms, 11×11×11 k-mesh, spin-polarised, 1 step): 16 min on 16 vCPUs (Intel Xeon).", "Together these used 24 vCPU-hours."]}}